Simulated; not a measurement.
{"formula": "CaAl2GeO6", "space_group": "R-3", "property": "spin–orbit splittings at the band edges", "method": {"name": "r²SCAN with spin–orbit coupling", "program": "dft", "known_error": "In our tests on 11 semiconductors with no atom heavier than tellurium, r²SCAN's split-off energies were typically 5% under the measured ones (in Carrier and Wei, arXiv:cond-mat/0403409), while its gaps are usually too narrow, and its spin splittings have had only one test against measurement (Sakano et al., arXiv:1205.3005)."}, "notes": ["The bands, and so the gap, were made self-consistent with spin–orbit coupling, with no atom moved.", "The crystal has an inversion, which with time reversal keeps every level twofold, so no band's spins are split.", "Coordinates of k are in the reciprocal axes of the conventional cell.", "The remaining notes are on the crystal's structure and ground state.", "The gap in r²SCAN is typically 20 to 30% too narrow, by our tests."], "values": {"r²SCAN_gap_without_the_coupling_eV": 5.51, "r²SCAN_gap_with_the_coupling_eV": 5.51, "valence_top_at": "zone-boundary point k = (0.5, 0, 0.5)", "conduction_bottom_at": "Γ", "valence_spin_splitting_meV": 0, "valence_spin_splitting_coefficient_α_eV_Å": 0, "conduction_spin_splitting_meV": 0, "conduction_spin_splitting_coefficient_α_eV_Å": 0}, "structure": {"cell": {"a": 4.883, "c": 16.606}, "sites": [["Ca", "3a", 0, 0, 0], ["Al", "6c", 0, 0, 0.177], ["Ge", "3b", 0, 0, 0.5], ["O", "18f", 0.0049, 0.3449, 0.7737]], "relaxed_in": "r²SCAN", "starting_structure": "a calculated one from the Open Quantum Materials Database"}, "ground_state": {"method": "r²SCAN", "program": "dft", "energy_above_hull_meV_per_atom": 75, "magnetic_order": "none"}, "notes_on_the_results": {"notes": ["Without the coupling, neither edge is a threefold level that lies clear of the other bands, so no split-off energy is given."]}, "run_times": {"this_property": ["r²SCAN+SOC single point with band energies (10 atoms, 81 k-points, with a search for the band edges over many further k-points): 9 s on 16 vCPUs (AMD EPYC)."]}}